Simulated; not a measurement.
{"formula": "FeAl6", "space_group": "Cmcm", "property": "dilute substitutional solute", "of": {"solute": "Mn"}, "method": {"name": "r²SCAN supercell, relaxed in a fixed cell and corrected for its strain", "program": "dft", "known_error": "In pure non-magnetic metals, plain r²SCAN missed 22 measured heats of solution by 0.13 eV on average and up to 0.5, 32 changes of volume by 0.6 Å³ and up to 3.8, with transition metals' the worst, and 18 bindings with a vacancy by 0.07 eV and up to 0.2, and all three heats at saturation were 0.3 to 0.7 eV too high; no compound was checked."}, "notes": ["One atom of Mn took the place of one of Fe or Al in a supercell of 56 atoms that repeats every 9.8 Å, and the atoms were relaxed in the fixed cell. Each of four unlike sites was calculated.", "An element's sites are numbered in the order in which the structure lists them.", "The remaining notes are on the crystal's structure and ground state.", "r²SCAN puts the magnetic metals Cr, Fe and Co too low in energy beside many of their compounds, so one that has been made can seem unstable, most of all where that element is among its competing phases."], "caution": "Some of these results are doubtful; see the notes after them.", "structure": {"cell": {"a": 7.38, "b": 6.408, "c": 8.682}, "sites": [["Fe", "4c", 0, 0.0386, 0.25], ["Al", "8e", 0.1767, 0, 0], ["Al", "8f", 0, 0.3524, 0.0984], ["Al", "8g", 0.1819, 0.7088, 0.25]], "relaxed_in": "r²SCAN", "starting_structure": "a calculated one from the Materials Project"}, "values": {"heat_of_solution_from_its_element_eV": null, "heat_of_solution_at_saturation_eV": null, "change_of_volume_Å3_per_solute_atom": null}, "ground_state": {"method": "r²SCAN", "program": "dft", "energy_above_hull_meV_per_atom": 6, "magnetic_order": "none"}, "notes_on_the_results": {"notes": ["With the Mn on Fe, a check fails. It changes the moments of atoms over 5.1 Å away by up to 0.4 μB, so the supercell has left the crystal's magnetic state. So the numbers below are only as calculated, and none counts as a value.", "Its heat of solution on Fe is −0.91 eV, counted from antiferromagnetic δ-Mn (space group Im-3m, lower in r²SCAN than its usual form), so dissolving it gives off heat. That is for the growth of the host that favours the solute most, with a chemical potential, counted from the element at 0 K, of −0.94 eV for Fe, in equilibrium with elemental Al and solid Fe₄Al₁₃ from the Materials Project. The heat would be −0.57 eV on Al2, −0.44 eV on Al1 and −0.19 eV on Al3, in the growth that favours each. At saturation the heat on Fe is 0.02 eV, with chemical potentials, counted from the elements at 0 K, of −0.93 eV for Mn and −0.94 eV for Fe, in equilibrium with elemental Al, solid Fe₄Al₁₃ from the Materials Project and solid Mn₃Al₁₀ from the Materials Project. With little or no cost even then, it may dissolve far beyond the dilute limit, or form a compound that isn't listed.", "With the Mn on Fe, relaxing moves the nearest atoms: 10 Al by 0.01 Å outwards. The Mn stays on the site, and as nearest neighbours has 10 Al at 2.43 to 2.59 Å. By the cell's stress and the host's bulk modulus, each atom of Mn would swell the crystal by 2.6 Å³, or 18% of a mean atom's volume. The Mn has a moment of 0.98 μB. A real solute's may fluctuate or be screened, which this calculation can't show, and its size and heat depend on it. The cell has a net moment of 0.34 μB, along the solute's. The host's largest moments, up to 0.36 μB, are on 2 Fe at 6.3 Å from the solute's site.", "On Al2 the Mn would change the volume by −1.2 Å³, has a moment of 3.02 μB, and has 10 Al at 2.46 to 2.87 Å and 1 Fe at 2.51 Å. On Al1 it would change the volume by +0.3 Å³, has a moment of 3.04 μB, and has 9 Al at 2.60 to 2.79 Å and 2 Fe at 2.63 Å. On Al3 it would change the volume by −0.1 Å³, has a moment of 3.58 μB, and has 2 Fe at 2.59 to 2.65 Å and 9 Al at 2.67 to 2.95 Å.", "No site between the atoms was calculated. Each cell was relaxed again after the Mn had been pushed 0.3 Å off its place, so that no symmetry could hold it. That gained no more than 0.02 eV. A lower form may still have been missed. Zero-point motion and the entropy of vibrations are left out."]}, "run_times": {"this_property": ["Choice of a supercell: 4 s on 16 vCPUs (AMD EPYC).", "r²SCAN single point (14 atoms, 768 k-points): 10 s on 16 vCPUs (AMD EPYC).", "r²SCAN single point, 10 runs: from 8 s (14 atoms, 768 k-points) to 6.0 min (56 atoms, 192 k-points, spin-polarised) on 16 vCPUs (AMD EPYC), summing to 22 min.", "r²SCAN relaxation in a fixed cell, 16 runs (56 atoms, 3×3×3 k-mesh): from 16 s (3 steps) to 2.0 min (spin-polarised, 6 steps) on 16 vCPUs (AMD EPYC), summing to 15 min.", "Together these used 10 vCPU-hours.", "Its runs, timed or not, include those on the perfect crystal, but not any shared ones behind its elements' energies and its competing phases."]}}